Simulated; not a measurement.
{"formula": "BaPd3Pt2", "space_group": "P6/mmm", "property": "orbital make-up of the electronic states", "method": {"name": "r²SCAN, with Löwdin's projections of the states", "program": "our DFT code", "known_error": "In our tests on 61 crystals, our DFT code and VASP agreed within 0.05 eV on a centre and 1 point on a share nine times in ten, but another choice of orbitals often changes a share by 10 to 60% of itself, and typically moves a centre by 0.1 eV, or by 0.3 for an early metal's d and 0.7 for a metal's p."}, "notes": ["Our DFT code projects the states on free atoms' orbitals, made orthogonal by Löwdin's method, and our own script averages over energy, so counts and shares are approximate.", "A shell's centre is the mean energy of the middle 80% of its filled states, over all its element's atoms, and its marks are the means around their 10% and 90% points. Its count includes its share of the bonds, so a formally empty shell has one too.", "Energies are from the Fermi level, and states are counted down to −12 eV, or −17 for Ba 5p. A shell may have gaps between its marks, so its centre is a mean and needn't be a level. Weight in a distant band can pull a mark far out, and the centre too.", "Densities of states are of both spins, and are converged to about 5%, except beside narrow peaks and in dips. Those at the Fermi level are averaged over about 0.1 eV, so beside a steep edge they take in its tail.", "The rest of the states lies in shells that aren't named, such as most elements' outer s, or in no orbital, as between the atoms. Most metals' empty p shells aren't projected on, so their neighbours' counts and shares take in part of that weight.", "The empty d shell of Ba is projected on for the shares, and not for the counts.", "The d shell of Ba is wide enough to take in part of the neighbours' states, so its weight at the Fermi level can be too high.", "These states are calculated without spin–orbit coupling, which would split Ba 5p and Pt 5d."], "structure": {"cell": {"a": 5.632, "c": 4.263}, "sites": [["Ba", "1a", 0, 0, 0], ["Pd", "3g", 0.5, 0, 0.5], ["Pt", "2c", "1/3", "2/3", 0]], "relaxed_in": "r²SCAN", "starting_structure": "a calculated one from the Open Quantum Materials Database"}, "values": {"filled_shells": {"Ba 5p": {"electrons_per_atom": 6.0, "centre_eV": -12.55, "lower_mark_eV": -12.7, "upper_mark_eV": -11.2}, "Pd 4d": {"electrons_per_atom": 9.3, "centre_eV": -2.49, "lower_mark_eV": -4.5, "upper_mark_eV": -0.7}, "Pt 5d": {"electrons_per_atom": 9.1, "centre_eV": -2.44, "lower_mark_eV": -4.4, "upper_mark_eV": -0.6}}, "states_at_the_fermi_level_per_eV_per_atom": 0.8, "mean_states_per_eV_per_atom_in_ranges_from_the_fermi_level": {"−1.5 to 0 eV": 1.73, "−0.3 to 0 eV": 0.91, "0 to 0.3 eV": 0.65, "0 to 1.5 eV": 0.39}, "shares_at_the_fermi_level_percent": {"Pd 4d": 54, "Pt 5d": 32, "Ba 5d": 3, "the rest": 11}, "states_at_the_fermi_level_per_eV_per_atom_of_its_element": {"Ba 5d": 0.16, "Pd 4d": 0.86, "Pt 5d": 0.76}}, "ground_state": {"method": "r²SCAN", "program": "our DFT code", "energy_above_hull_meV_per_atom": 78, "magnetic_order": "none"}, "notes_on_the_results": {"notes": ["Within 1.5 eV of the Fermi level the density of states, per eV and atom and averaged over about 0.1 eV, is highest (2.49) at −1.30 eV. Within 1.5 eV of the Fermi level it is lowest (0.20) at +1.05 eV."]}, "run_times": {"this_property": ["Our DFT code, r²SCAN single point with density of states, 2 runs (6 atoms, 392 k-points, 3,136-point k-mesh for the density of states): 19 to 30 s each on 4 vCPUs (AMD EPYC).", "Of these, the runs added for the analysis of the shells (methods run: r²SCAN) used 76 vCPU-seconds.", "Of these, the runs added for the analysis of the Fermi level (methods run: r²SCAN) used 2.0 vCPU-minutes.", "A calculation may also rest on runs that weren't added for it."]}}